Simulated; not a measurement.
{"formula": "Zr6CI14", "space_group": "Cmce", "property": "band gap", "method": {"name": "HSE06, without phonons or spin–orbit coupling, but for the values that name the coupling", "program": "dft", "known_error": "In our tests on 150 semiconductors to which it gave 1 to 4 eV, HSE06 missed the measured gap by 0.3 eV on average, and was up to about 1 eV too narrow in ionic ones."}, "notes": ["The change that spin–orbit coupling makes to the gap is from HSE06 made self-consistent with it.", "Coordinates of k are in the reciprocal axes of the conventional cell."], "values": {"band_gap_eV": 1.29, "gap_type": "indirect", "valence_top_at": "Γ", "conduction_bottom_at": "zone-boundary point k = (1, 0, 0)", "least_direct_gap_eV": 1.33, "least_direct_gap_at": "zone-boundary point k = (1, 0, 0)", "band_gap_with_spin_orbit_eV": 1.26, "least_direct_gap_with_spin_orbit_eV": 1.3}, "structure": {"cell": {"a": 15.774, "b": 14.315, "c": 12.886}, "sites": [["Zr", "8f", 0, 0.1336, 0.0966], ["Zr", "16g", 0.1067, 0.0636, 0.8909], ["C", "4a", 0, 0, 0], ["I", "8d", 0.2536, 0, 0], ["I", "8e", 0.25, 0.3475, 0.25], ["I", "8f", 0, 0.1522, 0.7338], ["I", "16g", 0.1248, 0.0909, 0.2498], ["I", "16g", 0.1252, 0.2425, 0.991]], "relaxed_in": "r²SCAN+rVV10", "starting_structure": "a calculated one from the Materials Project"}, "ground_state": {"method": "r²SCAN+rVV10", "program": "dft", "energy_above_hull_meV_per_atom": 0, "band_gap_eV": 0.91, "band_gap_with_spin_orbit_eV": 0.89, "magnetic_order": "none"}, "run_times": {"this_property": ["HSE06 single point (42 atoms, 4 k-points): 37 s on 32 vCPUs (Intel Xeon).", "HSE06+SOC single point (42 atoms, 4 k-points): 5.5 min on 32 vCPUs (Intel Xeon).", "Together these used 3.3 vCPU-hours."]}}